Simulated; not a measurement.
{"formula": "CaMn4Si5O15", "space_group": "P-1", "property": "band gap", "method": {"name": "HSE06, without phonons or spin–orbit coupling", "program": "dft", "known_error": "We have no test on such salts of divalent manganese, and in our tests on ten ionic halides without moments, to which it gave 4 to 6 eV, HSE06 was 1.1 to 2.6 eV narrower than the measured band gap."}, "notes": ["The least direct gap is taken within one spin.", "Excitations within a partly filled d shell can absorb light far below this gap.", "Coordinates of k are in the reciprocal axes of the conventional cell.", "The remaining notes are on the crystal's structure and ground state.", "r²SCAN+U can choose the wrong magnetic order, or give one to a crystal that really has none."], "structure": {"cell": {"a": 6.721, "b": 7.724, "c": 11.846, "alpha": 105.5, "beta": 92.39, "gamma": 93.79}, "sites": [["Ca", "2i", 0.1348, 0.0464, 0.192], ["Mn", "2i", 0.299, 0.3051, 0.4781], ["Mn", "2i", 0.3126, 0.4924, 0.7708], ["Mn", "2i", 0.3752, 0.683, 0.0552], ["Mn", "2i", 0.4671, 0.8828, 0.3517], ["Si", "2i", 0.0026, 0.7794, 0.3748], ["Si", "2i", 0.1377, 0.2705, 0.9704], ["Si", "2i", 0.2087, 0.4616, 0.2389], ["Si", "2i", 0.2533, 0.7466, 0.5896], ["Si", "2i", 0.3446, 0.9268, 0.8459], ["O", "2i", 0.0165, 0.5795, 0.2794], ["O", "2i", 0.0532, 0.7431, 0.5045], ["O", "2i", 0.0816, 0.7422, 0.0879], ["O", "2i", 0.1316, 0.3177, 0.1131], ["O", "2i", 0.1577, 0.9298, 0.352], ["O", "2i", 0.1985, 0.0563, 0.9354], ["O", "2i", 0.1994, 0.8638, 0.7222], ["O", "2i", 0.2354, 0.2017, 0.6313], ["O", "2i", 0.2467, 0.3269, 0.317], ["O", "2i", 0.3071, 0.5525, 0.6003], ["O", "2i", 0.3093, 0.4007, 0.9359], ["O", "2i", 0.3861, 0.7524, 0.8893], ["O", "2i", 0.3949, 0.6005, 0.2314], ["O", "2i", 0.4409, 0.8436, 0.5407], ["O", "2i", 0.4622, 0.9545, 0.1769]], "relaxed_in": "r²SCAN+U (U = 1.7 eV on Mn)", "starting_structure": "a measured one from the Crystallography Open Database"}, "values": {"band_gap_eV": 4.35, "gap_type": "between opposite spins", "valence_top_at": "zone-boundary point k = (0.5, 0, −0.5)", "conduction_bottom_at": "Γ", "least_direct_gap_eV": 4.48, "least_direct_gap_at": "Γ", "sizes_of_the_largest_moments_within_atomic_spheres_μB": {"Mn": 4.26}}, "ground_state": {"method": "r²SCAN+U", "program": "dft", "energy_above_hull_meV_per_atom": 0, "band_gap_eV": 3.36, "magnetic_order": "ferrimagnetic"}, "notes_on_the_results": {"notes": ["The valence top is in the spin of the positive moments, and the conduction bottom in the other."]}, "run_times": {"this_property": ["HSE06 single point with band energies (50 atoms, 12 k-points, bands at 6 k-points, spin-polarised): 2.9 min on 32 vCPUs (Intel Xeon)."]}}